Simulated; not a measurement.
{"defect": "a vacancy of O", "passivant": "S", "place": "0.9 Å into the amorphous SiO₂ from interface 1, the Si face, (0001), of 4H-SiC under SiO₂", "stack": "SiO₂ on the polar faces of 4H-SiC", "series": ["the passivants of one O vacancy (at O253, a vacancy of O) in a stack of SiO₂ on the polar faces of 4H-SiC, by the passivant"], "model": "The clean cell has 282 atoms and is 11.1 × 11.1 Å in the plane. It repeats 15 Å of 4H-SiC and 11 Å of amorphous SiO₂, with no vacuum. In the plane the 4H-SiC has r²SCAN's lattice constant (a = 3.078 Å). The film is one small, fully bonded network of about 2.2 g/cm³, which stands in for the glass. Interface 1 has 11 Si–O bonds to the film, with one C adatom on three Si. Interface 2 has eight C–Si and three C–O bonds to the film. The cell is one of 48 networks that were annealed by switching bonds under a model of springs, with eight H atoms on chosen sorts of site. The learned potential PET-MAD relaxed the lowest, and r²SCAN chose among eight for a low energy, a clean gap, a small field in the channel and a usual density. The cell was aged until 47 anneals and pushes with PET-MAD proposed nothing that r²SCAN put 0.01 eV lower. r²SCAN then relaxed its atoms and its period. A real interface has many local structures, and this is only one.", "method": "Plane-wave PAW DFT in our DFT code, with waves that fade out about a cutoff of 510 eV and end at 561, the one k-point (¼, ¼, ¼) and 0.01 eV of Gaussian smearing. The meta-GGA r²SCAN and the screened hybrid HSE06 each relaxed all the atoms, at a fixed lattice. The learned potential PET-MAD, which knows no charge, relaxed 48 starts of the bare defect and 48 with the passivant, and proposed their forms. Rough neutral single points, and then the relaxed states' orbitals, suggested which charges could be stable with the Fermi level between about -1.6 and 4.7 eV on HSE06's scale below. No charge past ±4 was tried, nor past ±2 in a cell that differs from the clean one only by an O atom or an added H. r²SCAN relaxed the likeliest forms, and any that were built by rule, with the charge +2, +1, 0, −1 or −2 when bare and +4, +3, +2, +1, 0, −1 or −2 with the passivant. In each charge that the bare defect or the passivated one held, it also relaxed any new form among the lowest two that another learned potential found from those forms and 32 or more distortions. For the bare and the passivated defect that search had two rounds, whose starts and forms are counted together, repeats included. The second had more and other distortions, and handed up to twice as many forms to r²SCAN. HSE06 relaxed the lowest of them, and further starts. Each charge's lowest state was then solved again with a free spin and a search for lower electronic states. A charge counts only if it stays at the defect, and its periodic images are removed by this study's own solution of Komsa and Pasquarello's model for layered dielectrics. The single points are only of the charges that HSE06 holds. So small a cell can't show a shallow level. A layer's band edges are calculated apart, in the same functional on a k-mesh, and lined up by the potential at its inner atoms. They are the bulk material's, and lack a thin layer's confinement, though a monolayer's are those of the lone sheet. A crystal's have r²SCAN's shift from spin–orbit coupling, which nothing else has, and a glass's lie in the tails of its bands. No energy has vibrations or temperature.", "known_errors": "Against 10 measured activation energies of H₂'s reaction with dangling bonds and of the H's loss, with zero-point terms, HSE06 was 0.35 eV off on average (16% of their size). That missed our marks, but beat predicting no change between like cases. The others' mean misses were: HISS 0.36 eV (17%), r²SCAN 0.39 eV (18%). At the Si and Ge of a channel, its barriers counted from H₂ in the gas were on average 0.33 eV too low (21%), and its energies to free an H atom 0.48 eV too high (18%). Some of the measured barriers count from H₂ dissolved in the oxide, which could move that first error by 0.1 eV (6%) either way. Those are all in Si, SiGe, SiC or SiO₂, and no other material's, passivant's or step's energy was checked. r²SCAN's anharmonic X–H stretches were on average 2.6% from 12 measured ones, some of them on free surfaces. That failed our check, as it did no better between like cases than predicting no change. Against 10 measured levels of dangling bonds at Si and SiC under SiO₂, HSE06 was 0.58 eV off on average (28% of the gap). That failed our check, as it did no better between like cases than predicting no change. On Si its +1/0 levels were on average 0.31 eV too low (28%), and its 0/−1 levels 0.13 eV too high (12%). On SiC those of a C adatom over a second-layer C, which may not be the measured centre, were 2.01 eV too high (62%). On the hollow site, which was tried afterwards, its +1/0 level was 0.43 eV too low (13%), and its 0/−1 level 0.92 eV too high (28%). Against 46 measured levels of main-group defects in bulk crystals, placed in the middle of such stacks' channels, HSE06 gave a value for 43, and was 0.13 eV off on average (7% of the gap). That missed our marks, but beat predicting no change between like cases. Against 24 measured levels of transition metals placed likewise, HSE06 was 0.18 eV off on average (13% of the gap). That passed our check. Against 9 measured levels in insulators, which are less surely assigned, HSE06 gave a value for 7, and was 0.54 eV off on average (8% of the insulator's calculated gap), mostly too low. That missed our marks, but beat predicting no change between like cases. Against 36 measured valence offsets at insulators, HSE06 was 0.73 eV off on average (36% of their size), mostly too low. That missed our marks, but beat predicting no change between like cases. HSE06's isotropic hyperfine couplings were a median of 22% from 9 measured ones. That missed our marks, but beat predicting no change between like cases. This stack's HSE06 barrier for holes from 4H-SiC into amorphous SiO₂, at its (0001) face, is 0.64 eV (23%) under the median of 4 laboratories' measurements, which span 1.1 eV. This stack's HSE06 barrier for electrons from the valence edge of 4H-SiC into amorphous SiO₂, at its (0001) face, is 0.72 eV (12%) under one laboratory's measurement. A 4×4 k-mesh moved r²SCAN's formation energies of seven defects by up to 0.03 eV (about 1%) in a stack on Si that is 12 Å wide, and a Si vacancy's by 0.18 eV (about 5%) in one of 11 Å. The search for forms had one round unless the method says two, and it can miss a lower one, above all in a glass. After one round, a harder search put some charge over 0.1 eV lower in r²SCAN in 18 of 70 random defects, by 0.55 eV on average (19% of those formation energies) and up to 1.3. After two, a third round did so in 8 of 50 others, by 0.47 eV on average (23% of those formation energies) and up to 1.0. A state with fewer than two unpaired electrons had our DFT code's light search for lower electronic states, and its standard one lowered none of 180 such states. In 139 defects, VASP's r²SCAN levels on the same structures differed by 0.02 eV on average (0.8% of the first layer's HSE06 gap). In 73 cases drawn at random, a wider search from another seed found a passivated form over 0.1 eV lower in r²SCAN for 21, by up to 3.44 eV (74% of its binding energy). In 69 cases, VASP's r²SCAN binding energy on the same structures differed by 0.03 eV on average (0.5%).", "notes": ["At a level outside the gap of 4H-SiC, one of the two charges would in time give its carrier to those bands. It stays at the defect here, since this thin cell's gap is wider or its own atoms hold it.", "Bare: The defect may have further levels in its own layer's wider gap, since a charge whose orbital lies in the bands of 4H-SiC can't be kept on it here.", "With the passivant: In HSE06's charge +2 the defect's rebonding has left Si147 short of a bond, about 5 Å away and 3.6 Å into the 4H-SiC from interface 1, the Si face, (0001), of 4H-SiC under SiO₂. A carrier on such an atom counts as staying at the defect, but the place given and the model of the images don't follow it there. ", "With the passivant: The defect may have further levels in its own layer's wider gap, since a charge whose orbital lies in the bands of 4H-SiC can't be kept on it here."], "conventions": "Edges, levels and orbitals count from each functional's own valence edge of 4H-SiC, where that layer comes nearest to the bare defect. A built-in field makes that edge vary with depth, which moves any energy that changes the charge. A binding energy is what it takes to remove the passivant, and a reaction energy is negative where passivation gives energy off. A solid element has its r²SCAN structure, a dense k-mesh, and no spin unless it's Cr, Mn, Fe, Co or Ni. An energy at an edge or at mid-gap has the Fermi level there in 4H-SiC, and each defect in its lowest held charge. Atoms keep their numbers in the clean stack, added ones follow those, and z runs across the layers. Each near atom is at its periodic image nearest the defect, so a bond may cross the cell's edge. An IAO charge is an atom's charge in our DFT code's intrinsic atomic orbitals.", "band_edges_eV": {"HSE06": {"4H-SiC": {"valence": 0.0, "conduction": 3.13}, "amorphous SiO₂": {"valence": -2.22, "conduction": 5.25}}, "HISS": {"4H-SiC": {"valence": 0.0, "conduction": 3.67}, "amorphous SiO₂": {"valence": -2.59, "conduction": 5.95}}, "TASK": {"4H-SiC": {"valence": 0.0, "conduction": 2.96}, "amorphous SiO₂": {"valence": -2.06, "conduction": 6.44}}, "r²SCAN": {"4H-SiC": {"valence": 0.0, "conduction": 2.6}, "amorphous SiO₂": {"valence": -1.8, "conduction": 4.56}}, "G₀W₀ from HSE06, in the bulk crystal, on HSE06's scale, with no like correction to the defect's levels": {"known_error": "G₀W₀'s edges aren't shown to be better than the hybrids'. It has no vertex terms or vibrations, its gap of Si is 1.41 eV, or 26% over the 1.12 measured at room temperature, and a start from r²SCAN made seven crystals' gaps 6 to 15% narrower.", "4H-SiC": {"valence": -0.68, "conduction": 3.01}}}, "binding_energy_eV": {"against a free S atom": {"with both in charge +2": {"HSE06": 2.15, "HISS": 2.09, "r²SCAN": 2.45}, "with both in charge +1": {"HSE06": 3.39, "HISS": 3.39}, "with both in charge 0": {"HSE06": 3.45, "HISS": 3.57, "r²SCAN": 3.57}, "at the valence edge": {"HSE06": 2.75, "HISS": 2.23, "r²SCAN": 3.57}, "at mid-gap": {"HSE06": 3.45, "HISS": 3.57, "r²SCAN": 3.57}, "at the conduction edge": {"HSE06": 3.45, "HISS": 3.57, "r²SCAN": 3.57}}}, "reaction_energy_at_mid-gap_eV": {"exchanging atoms with orthorhombic S₈": {"HSE06": -0.6, "HISS": -0.88, "r²SCAN": -0.62}, "from H₂S, giving off H₂": {"HSE06": -0.18, "HISS": -0.38, "r²SCAN": -0.34}}, "effect on the gap of 4H-SiC": {"bare, it has a deep level in the gap; with the passivant, it is neutral across the gap": ["HSE06", "HISS"], "bare, it is neutral across the gap; with the passivant, it is neutral across the gap": ["TASK", "r²SCAN"]}, "lowest_held_charges_as_the_Fermi_level_rises_through_that_gap": {"bare": {"HSE06": ["+2", "0"], "HISS": ["+2", "0"], "TASK": ["0"], "r²SCAN": ["0"]}, "passivated": {"HSE06": ["0"], "HISS": ["0"], "TASK": ["0"], "r²SCAN": ["0"]}}, "charge_transition_levels_eV": {"bare": {"+2/+1, which are never the lowest together in HSE06": {"HSE06": 0.94, "HISS": 1.29, "TASK": 0.19, "r²SCAN": 0.31}, "+2/0": {"HSE06": 0.35, "HISS": 0.67, "TASK": -0.18, "r²SCAN": -0.13}, "+1/0, which are never the lowest together in HSE06": {"HSE06": -0.25, "HISS": 0.06, "TASK": -0.55, "r²SCAN": -0.57}}, "passivated": {"+2/+1": {"HSE06": -0.3, "HISS": -0.02, "TASK": -0.95}, "+1/0": {"HSE06": -0.3, "HISS": -0.12, "TASK": -0.56}}}, "agreement_of_the_functionals": {"spread_of_the_binding_energy_at_mid-gap": "0.12 eV, or 3% of HSE06's binding energy", "all_give_the_reaction_with_the_elements_one_sign": true}, "bare_at_mid-gap_in_HSE06": [{"charge": "0", "net_spin_moment_mu_B": 0, "atoms": [{"atom": "Si215", "bonds_angstrom": {"O278": 1.633, "O250": 1.647, "O232": 1.651, "Si169": 2.61}, "bond_angles_degrees": [104.5, 105.6, 106.5, 109.6, 111.3, 119.0], "iao_charge": 1.41, "iao_charge_in_the_clean_stack": 1.83}, {"atom": "Si169", "bonds_angstrom": {"C157": 1.93, "C162": 1.932, "C164": 1.94, "Si215": 2.61}, "bond_angles_degrees": [104.5, 106.1, 107.0, 109.1, 112.7, 117.1], "iao_charge": 0.72, "iao_charge_in_the_clean_stack": 1.29}], "distances_across_the_defect_angstrom": {"Si215–Si169": 2.61}, "new_bonds_angstrom": {"Si169–Si215": 2.61}, "largest_move_of_a_host_atom_angstrom": {"within 5 Å": 0.38, "beyond": 0.2}, "included_correction_for_periodic_images_eV": 0.0}], "passivated_in_HSE06": [{"charge": "+2", "net_spin_moment_mu_B": 0, "atoms": [{"atom": "S283", "bonds_angstrom": {"C162": 1.903, "Si169": 2.112, "Si215": 2.212}, "bond_angles_degrees": [56.6, 120.9, 141.2], "iao_charge": 0.05}, {"atom": "Si147", "bonds_angstrom": {"C131": 1.808, "C132": 1.809, "C125": 1.812}, "bond_angles_degrees": [118.4, 118.5, 119.6], "iao_charge": 1.15, "iao_charge_in_the_clean_stack": 1.05}, {"atom": "C162", "bonds_angstrom": {"S283": 1.903, "Si167": 1.906, "Si169": 1.913, "Si174": 1.955}, "bond_angles_degrees": [67.2, 92.3, 114.8, 117.7, 120.2, 122.0], "iao_charge": -0.86, "iao_charge_in_the_clean_stack": -1.08}], "new_bonds_angstrom": {"C162–S283": 1.9, "Si169–S283": 2.11, "Si215–S283": 2.21}, "broken_bonds_angstrom": {"Si147–C162": 3.02}, "largest_move_of_a_host_atom_angstrom": {"within 5 Å": 0.64, "beyond": 0.32}, "localised_orbitals": [{"eV": 1.78, "spin": "both", "filling": 0.0, "share_on_the_near_atoms": 0.4, "largest_shares": {"Si147": 0.24, "S283": 0.14, "C162": 0.12, "C131": 0.04}}], "included_correction_for_periodic_images_eV": 0.27}, {"charge": "+1", "net_spin_moment_mu_B": 1, "atoms": [{"atom": "S283", "bonds_angstrom": {"Si215": 2.123, "Si169": 2.126}, "bond_angles_degrees": [127.8], "iao_charge": -0.05}], "new_bonds_angstrom": {"Si169–S283": 2.13, "Si215–S283": 2.12}, "largest_move_of_a_host_atom_angstrom": {"within 5 Å": 0.5, "beyond": 0.32}, "hirshfeld_spins": {"S283": 0.57, "C162": 0.09}, "hyperfine_couplings_MHz": [{"atom": "S283", "isotope": "S-33", "isotropic": 30.1, "principal_values": [-37.0, -35.8, 163.0]}, {"atom": "C162", "isotope": "C-13", "isotropic": 19.2, "principal_values": [7.5, 7.8, 42.4]}, {"atom": "Si169", "isotope": "Si-29", "isotropic": 24.0, "principal_values": [17.8, 25.8, 28.4]}, {"atom": "O250", "isotope": "O-17", "isotropic": -9.2, "principal_values": [-21.8, -3.0, -2.7]}], "localised_orbitals": [{"eV": -0.18, "spin": "down", "filling": 0.0, "share_on_the_near_atoms": 0.85, "largest_shares": {"S283": 0.54, "C162": 0.09}}], "included_correction_for_periodic_images_eV": 0.12}, {"charge": "0", "net_spin_moment_mu_B": 0, "atoms": [{"atom": "S283", "bonds_angstrom": {"Si215": 2.041, "Si169": 2.074}, "bond_angles_degrees": [128.4], "iao_charge": -0.42}], "new_bonds_angstrom": {"Si169–S283": 2.07, "Si215–S283": 2.04}, "largest_move_of_a_host_atom_angstrom": {"within 5 Å": 0.61, "beyond": 0.42}, "localised_orbitals": [{"eV": -0.36, "spin": "both", "filling": 1.0, "share_on_the_near_atoms": 0.44, "largest_shares": {"S283": 0.27}}], "included_correction_for_periodic_images_eV": 0.0, "near_atoms_angstrom": {"S283": [0.0, 0.0, 0.0], "Si215": [0.55, 0.97, 1.71], "Si169": [0.43, 0.51, -1.96], "O250": [0.83, -0.36, 2.61], "C162": [-1.32, -0.02, -2.49], "O232": [-0.75, 1.81, 2.17], "O241": [-2.08, -2.13, -0.2], "O222": [1.71, -2.5, -0.25], "O238": [-2.82, 1.15, -0.25], "Si174": [-1.77, -1.79, -1.8], "O278": [1.8, 1.97, 1.57], "C164": [1.73, -0.73, -2.54], "O235": [-0.74, -2.55, 1.95], "Si177": [1.36, -2.48, -1.87], "Si167": [-2.58, 1.24, -1.88], "C157": [0.89, 2.27, -2.44], "O234": [3.41, -0.49, -0.28]}}], "higher_forms_with_the_passivant": {"charge +2": {"r²SCAN": [{"eV_higher": 0.53, "net_spin_moment_mu_B": 0, "new_bonds_angstrom": {"C162–S283": 1.89, "Si169–S283": 2.06, "Si215–S283": 2.17}, "broken_bonds_angstrom": {"Si147–C162": 3.02}}]}}, "charges_tried_and_not_held_with_the_passivant": {"r²SCAN": {"+4": "a hole lay in the stack's own filled states, wholly or in part", "+3": "a hole lay in the stack's own filled states, wholly or in part", "+1": "a hole lay in the stack's own filled states, wholly or in part", "−1": "an electron lay in the stack's own empty states, wholly or in part", "−2": "an electron lay in the stack's own empty states, wholly or in part"}}, "run_times": ["r²SCAN relaxation in our DFT code, 15 runs (281 to 282 atoms): 48 to 251 s each on 16 vCPUs (AMD EPYC, Intel Xeon).", "search of the defect's forms with the learned potential PET-MAD, 4 runs (281 to 282 atoms): 290 to 785 s each on 16 vCPUs (AMD EPYC, Intel Xeon).", "r²SCAN single point with a search for lower states in our DFT code, 4 runs (281 to 282 atoms): 100 to 334 s each on 16 vCPUs (AMD EPYC, Intel Xeon).", "r²SCAN rough single points on the proposed forms in our DFT code, 7 runs (281 to 282 atoms): 59 to 210 s each on 16 vCPUs (AMD EPYC, AMD EPYC 9755, Intel Xeon).", "relaxations with a learned potential, and not DFT, 9 runs (281 to 282 atoms): 6 to 19 s each on one shared H100.", "HSE06 relaxation in our DFT code (282 atoms): 221 s on 16 vCPUs (AMD EPYC).", "HSE06 single point with a search for lower states in our DFT code, 4 runs (281 to 282 atoms): 27 to 32 s each on one H200.", "HSE06 relaxation in our DFT code, 3 runs (281 atoms): 19 to 22 s each on one H200.", "HISS single point with a search for lower states in our DFT code, 4 runs (281 to 282 atoms): 42 to 61 s each on one H200.", "TASK single point with a search for lower states in our DFT code, 4 runs (281 to 282 atoms): 84 to 176 s each on 16 vCPUs (AMD EPYC, Intel Xeon).", "r²SCAN relaxation in our DFT code, 19 runs (282 atoms): 11 to 22 s each on one H100.", "r²SCAN single point with a search for lower states in our DFT code, 2 runs (282 atoms): 11 to 16 s each on one H100.", "HSE06 relaxation in our DFT code, 4 runs (282 atoms): 13 to 42 s each on one H100.", "HSE06 single point with a search for lower states in our DFT code, 3 runs (282 atoms): 30 to 38 s each on one H100.", "HISS single point with a search for lower states in our DFT code, 3 runs (282 atoms): 46 to 51 s each on one H100.", "TASK single point with a search for lower states in our DFT code, 3 runs (282 atoms): 11 to 21 s each on one H100."]}